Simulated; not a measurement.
{"formula": "ZnGaAlTe4", "space_group": "I-4", "property": "lattice thermal conductivity", "of": {"temperature_K": 300}, "method": {"name": "the phonons' Boltzmann equation with three-phonon, four-phonon and isotope scattering, and wave-like tunnelling between branches, on forces from r²SCAN+rVV10", "program": "The DFT code, phono3py 4.13 and FourPhonon 1.3, with our own scripts for the force constants", "known_error": "In our test of r²SCAN near 300 K on 44 crystals that are bonded in three dimensions, it lay typically 13% above single crystals' measured values and 50% above polycrystals', and one in ten was off by a factor of 2."}, "notes": ["Ga and Al are ordered here on sites with like surroundings, over which a real sample may mix them at random. The conductivity is the ordered model's. Scattering by disorder is left out, so the disordered alloy's may be several times lower, above all where it mixes unlike masses.", "The conductivity is a mean over directions, for the perfect lattice as it is at 0 K, whether or not that survives to this temperature.", "The force constants were fitted to the forces in 206 randomly displaced supercells, with Born charges found by perturbation theory with r²SCAN.", "The strongest bonds set the cubic forces' share, which says little of a loosely held atom.", "The carriers' medians are weighted by the heat that each mode carries, and that of the free path needn't be the product of the other two. These medians follow whichever modes still carry the heat, so more scattering can raise them.", "Branches are counted from the lowest at each wavevector.", "The phonons' mesh has 1,210 wavevectors, and a listed mode's share of the heat is that of all its equivalent wavevectors together. The modes nearest Γ also stand for the longer waves that the mesh misses, so their shares, and those of the lowest frequencies, depend on the mesh.", "Tunnelling between branches is in the conductivity, and is left out of the shares of the heat and of the medians.", "The grains' walls are taken to scatter every phonon. The values by axis within one grain include tunnelling.", "Wavevectors q are in the reciprocal axes of the conventional cell.", "The values leave out spin–orbit coupling.", "The remaining notes are on the crystal's structure and ground state.", "The gap in r²SCAN+rVV10 is typically 20 to 30% too narrow, by our tests.", "With spin–orbit coupling a gap in r²SCAN+rVV10 is usually too narrow, so it needn't be nearer the real one than the gap without."], "structure": {"cell": {"a": 5.985, "c": 11.837}, "sites": [["Zn", "2a", 0, 0, 0], ["Ga", "2c", 0, 0.5, 0.25], ["Al", "2b", 0, 0, 0.5], ["Te", "8g", 0.2341, 0.263, 0.6328]], "relaxed_in": "r²SCAN+rVV10", "starting_structure": "a calculated one from the Open Quantum Materials Database"}, "values": {"conductivity_W_per_m_K": 5.6, "conductivity_by_axis_W_per_m_K": {"a": 5.3, "b": 5.3, "c": 6.0}, "isotopically_pure_conductivity_W_per_m_K": 5.7, "conductivity_in_100_nm_grains_W_per_m_K": 3.0, "conductivity_by_axis_within_one_100_nm_grain_W_per_m_K": {"a": 2.9, "b": 2.9, "c": 3.1}, "frequency_below_which_heat_is_carried_in_100_nm_grains_cm-1": {"50%": 42, "90%": 81}, "percent_of_heat_by_the_lowest_three_branches_in_100_nm_grains": 69, "lattice_thermal_diffusivity_mm2_per_s": 4.3, "isochoric_heat_capacity_MJ_per_m3_K": 1.3, "heat_carriers": {"median_free_path_nm": 92, "median_speed_km_per_s": 1.8, "median_lifetime_ps": 47, "percent_of_heat_capacity_that_carries_half_the_heat": 1.4}, "frequency_below_which_heat_is_carried_cm-1": {"50%": 34, "90%": 72}, "percent_of_heat_by_frequency_cm-1": {"0 to 20": 21, "20 to 30": 19, "30 to 40": 23, "40 to 50": 15, "50 to 60": 6, "60 to 70": 5, "70 to 80": 5, "80 to 90": 2, "over 90": 3}, "percent_of_heat_by_branch": {"1": 33, "2": 27, "3": 22, "4": 2, "5": 3, "6": 4, "7 to 21": 9}, "modes_that_carry_the_most_heat": [{"branch": 3, "at": "q = (1/11, 0, 0)", "equivalent_wavevectors": 4, "frequency_cm-1": 16, "speed_km_per_s": 3.1, "lifetime_ps": 170, "percent_of_heat": 3.5}, {"branch": 3, "at": "q = (1/11, 0, 1/5)", "equivalent_wavevectors": 8, "frequency_cm-1": 28, "speed_km_per_s": 3.4, "lifetime_ps": 61, "percent_of_heat": 2.7}, {"branch": 1, "at": "q = (1/11, 0, 1/5)", "equivalent_wavevectors": 8, "frequency_cm-1": 12, "speed_km_per_s": 1.6, "lifetime_ps": 260, "percent_of_heat": 2.5}, {"branch": 1, "at": "q = (1/11, 0, 0)", "equivalent_wavevectors": 4, "frequency_cm-1": 12, "speed_km_per_s": 2.3, "lifetime_ps": 220, "percent_of_heat": 2.4}, {"branch": 2, "at": "q = (1/11, 0, 0)", "equivalent_wavevectors": 4, "frequency_cm-1": 12, "speed_km_per_s": 2.3, "lifetime_ps": 190, "percent_of_heat": 2.2}, {"branch": 3, "at": "q = (1/11, 1/11, 1/5)", "equivalent_wavevectors": 8, "frequency_cm-1": 35, "speed_km_per_s": 3.4, "lifetime_ps": 46, "percent_of_heat": 1.8}, {"branch": 3, "at": "q = (0, 0, 1/5)", "equivalent_wavevectors": 2, "frequency_cm-1": 19, "speed_km_per_s": 3.3, "lifetime_ps": 140, "percent_of_heat": 1.8}, {"branch": 2, "at": "q = (1/11, 0, 1/5)", "equivalent_wavevectors": 8, "frequency_cm-1": 19, "speed_km_per_s": 2.3, "lifetime_ps": 84, "percent_of_heat": 1.8}], "heat_capacity_weighted_anharmonic_linewidth_percent_of_frequency": 0.79, "cubic_forces_at_classical_thermal_displacements_percent_of_harmonic": 19, "four_phonon_percent_of_heat_carrying_phonons_scattering": 8, "tunnelling_percent_of_conductivity": 1}, "ground_state": {"method": "r²SCAN+rVV10", "program": "dft", "energy_above_hull_meV_per_atom": 1, "magnetic_order": "none"}, "notes_on_the_results": {"notes": ["The conductivity would be 10% higher without four-phonon scattering, and 1% lower in the relaxation-time approximation.", "Our own correction for the longest sound waves, which phono3py's mesh samples poorly, gives 11% of the conductivity.", "By the fitted force constants, the lowest optical mode at Γ is 62 cm⁻¹, moving the atoms mostly perpendicular to c, with 72% of its kinetic energy on Te and 19% on Zn; and the lowest mode of the waves that double the cell, at q = (1/2, 1/2, 0), is 37 cm⁻¹, with 71% of its kinetic energy on Te, 16% on Ga and 11% on Zn. Under 40 cm⁻¹ the fit can be off by tens of cm⁻¹, and can hide a weak instability. A mode can be low because its atoms are heavy, so these shares needn't show which atom is held most loosely.", "A separate calculation of its harmonic spectrum, by frozen waves, found no imaginary mode at its own wavevectors."]}, "run_times": {"this_property": ["Drawing of randomly displaced supercells: 2 s on 4 vCPUs (AMD EPYC).", "r²SCAN+rVV10 single point, 162 runs: from 5 s (28 atoms, 9 k-points) to 19 s (35 atoms, 2×2×2 k-mesh) on 16 vCPUs, summing to 28 min.", "r²SCAN+rVV10 single point, 48 runs (21 atoms): from 14 s to 22 s (both of those: 12 k-points) on 4 vCPUs (AMD EPYC), summing to 15 min.", "r²SCAN DFPT permittivity and Born charges with their ground state (7 atoms, 75 k-points, 7×7×7 k-mesh for the density and further k-points of its own for the field's response): 31 s on 16 vCPUs (AMD EPYC).", "phono3py and FourPhonon, phonon Boltzmann transport with three-phonon scattering and randomly sampled four-phonon processes, after a fit of force constants to given forces (7 atoms, 1,210 three-phonon q-points): 3.5 min on 16 vCPUs (AMD EPYC).", "Together these used 9.6 vCPU-hours."]}}